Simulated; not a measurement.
{"formula": "SrCaCu2Ge2", "space_group": "P-3m1", "property": "magnetic ground state among collinear orders", "method": {"name": "r²SCAN", "program": "dft", "known_error": "On metals with no moment on V to Ni or in an f shell in our tests, it told rightly whether a magnet has a net moment or is an antiferromagnet in 4 of 7, gave moments to 7 of 18 that have no magnetic order, and made weak magnets' moments several times too large. Its competing phases and elements may have used any of our builds. Put on one zero, their energies agreed within 0.13 meV per atom in nine of ten, but about one magnetic run in fifty ended in another state."}, "notes": ["The moments are spins alone, and a site's is that within a sphere whose radius is about 0.4 of its atom's shortest bond."], "caution": "Some of these results are doubtful; see the notes after them.", "structure": {"cell": {"a": 4.152, "c": 8.82}, "sites": [["Sr", "1a", 0, 0, 0], ["Ca", "1b", 0, 0, 0.5], ["Cu", "2d", "1/3", "2/3", 0.265], ["Ge", "2d", "1/3", "2/3", 0.739]], "relaxed_in": "r²SCAN", "starting_structure": "a calculated one from the Alexandria database"}, "values": {"magnetic_order": "ferromagnetic", "kind_of_order_is_decided_in_this_method": false, "net_moment_μB_per_formula_unit": 0.45, "magnetisation_T": 0.04, "site_moments_μB": {"Cu": 0.04, "Ge": 0.05}, "spin_polarisation_at_fermi_level_percent": -50, "list_of_orders": [{"order": "parallel spins", "energy_meV_per_magnetic_atom": -5.1}, {"order": "no moments", "energy_meV_per_magnetic_atom": 0}]}, "ground_state": {"method": "r²SCAN", "program": "dft", "energy_above_hull_meV_per_atom": 27}, "notes_on_the_results": {"notes": ["By their coarse meshes of k-points, the list's energies can be several meV off.", "The polarisation is averaged over about 0.1 eV, and is negative since it favours the minority spin.", "The magnetic order is undecided, since the lowest states are too close to rank with confidence. One of them has no moments, and the values are for another. DFT often gives a metal weak moments that the real one lacks, so this one's may not be real.", "This is the lowest state found from eight collinear starts. The list's distances and energies, per Cu, are from rougher runs with fewer k-points, on the structure relaxed from parallel spins. With the two compared states relaxed and with the full k-points, the best other state lies 4.0 meV per Cu higher. Most of the moment lies outside the spheres of the atoms that count as magnetic, so these energies aren't couplings between those atoms' spins."]}}